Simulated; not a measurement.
{"formula": "C6H2Br2N2O", "space_group": "P2_12_12_1", "property": "orbital make-up of the electronic states", "method": {"name": "r²SCAN+rVV10, with Löwdin's projections of the states", "program": "our DFT code", "known_error": "In our tests on 61 crystals, our DFT code and VASP agreed within 0.05 eV on a centre and 1 point on a share nine times in ten, but another choice of orbitals often changes a share by 10 to 60% of itself, and typically moves a centre by 0.1 eV, or by 0.3 for an early metal's d and 0.7 for a metal's p."}, "notes": ["Our DFT code projects the states on free atoms' orbitals, made orthogonal by Löwdin's method, and our own script averages over energy, so counts and shares are approximate.", "A shell's centre is the mean energy of the middle 80% of its filled states, over all its element's atoms, and its marks are the means around their 10% and 90% points. Its count includes its share of the bonds, so a formally empty shell has one too.", "Energies are from the valence-band top, and states are counted down to −12 eV. A shell may have gaps between its marks, so its centre is a mean and needn't be a level. Weight in a distant band can pull a mark far out, and the centre too.", "The shares of the highest filled and the lowest empty state are means over any states that are degenerate with them. Those within 0.3 eV can differ, since a flatter band nearby can outweigh that state.", "The rest of the states lies in shells that aren't named, such as most elements' outer s, or in no orbital, as between the atoms.", "These states are calculated without spin–orbit coupling, which would split Br 4p.", "The remaining notes are on the crystal's structure and ground state.", "In a crystal of molecules, the gap in r²SCAN+rVV10 was typically 35 to 45% narrower than by G₀W₀ in our tests."], "caution": "Some of these results are doubtful; see the notes after them.", "values": {"filled_shells": {"C 2p": {"electrons_per_atom": 2.5, "centre_eV": -5.13, "lower_mark_eV": -9.2, "upper_mark_eV": -1.4}, "H 1s": {"electrons_per_atom": 0.6, "centre_eV": -5.67, "lower_mark_eV": -9.2, "upper_mark_eV": -4.1}, "O 2p": {"electrons_per_atom": 3.7, "centre_eV": -6.15, "lower_mark_eV": -10.1, "upper_mark_eV": -2.7}, "N 2p": {"electrons_per_atom": 3.1, "centre_eV": -4.2, "lower_mark_eV": -9.7, "upper_mark_eV": -1.8}, "Br 4p": {"electrons_per_atom": 4.9, "centre_eV": -2.28, "lower_mark_eV": -5.6, "upper_mark_eV": -0.7}}, "shares_within_0.3_eV_of_the_valence_band_top_percent": {"C 2p": 45, "Br 4p": 43, "N 2p": 11, "the rest": 1}, "shares_within_0.3_eV_of_the_conduction_band_bottom_percent": {"N 2p": 40, "C 2p": 39, "O 2p": 15, "Br 4p": 4, "the rest": 2}, "shares_of_the_highest_filled_state_percent": {"C 2p": 44, "Br 4p": 44, "N 2p": 11, "the rest": 1}, "shares_of_the_lowest_empty_state_percent": {"N 2p": 39, "C 2p": 38, "O 2p": 16, "Br 4p": 5, "the rest": 3}}, "structure": {"cell": {"a": 4.043, "b": 6.537, "c": 26.972}, "sites": [["C", "4a", 0.0907, 0.1907, 0.1439], ["C", "4a", 0.0696, 0.0656, 0.3977], ["C", "4a", 0.1272, 0.4286, 0.0743], ["C", "4a", 0.1043, 0.8178, 0.3284], ["C", "4a", 0.2029, 0.2443, 0.0955], ["C", "4a", 0.1889, 0.0091, 0.3495], ["H", "4a", 0.1632, 0.0439, 0.1589], ["H", "4a", 0.1484, 0.8654, 0.5752], ["O", "4a", 0.133, 0.6952, 0.8684], ["N", "4a", 0.1254, 0.8414, 0.8323], ["N", "4a", 0.1803, 0.25, 0.4084], ["Br", "4a", 0.231, 0.2542, 0.766], ["Br", "4a", 0.2654, 0.5067, 0.0107]], "relaxed_in": "r²SCAN+rVV10", "starting_structure": "a measured one from the Crystallography Open Database"}, "ground_state": {"method": "r²SCAN+rVV10", "program": "our DFT code", "energy_above_hull_meV_per_atom": 489, "magnetic_order": "none"}, "notes_on_the_results": {"notes": ["What a shell has below the lowest energy that is counted, as in the 2s bands of N, O and F, is left out, so its count can be short. That limit may run through a band here, so the marks and centres of O 2p may depend on it."]}, "run_times": {"this_property": ["Our DFT code, r²SCAN+rVV10 single point with density of states (52 atoms, 72 k-points, 378-point k-mesh for the density of states): 7.9 min on 16 vCPUs (Intel Xeon)."]}}